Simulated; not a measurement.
{"formula": "FeInGaF6", "space_group": "C2", "property": "orbital make-up of the electronic states", "method": {"name": "r²SCAN+U (U = 2.5 eV on Fe), with Löwdin's projections of the states", "program": "our DFT code", "known_error": "In our tests on eleven compounds of Cr to Ni, VASP's U, which acts on other orbitals than our DFT code's, gave the d states 1 to 9 points more of the valence edge, in one made the lowest empty state another band's, and moved the d states' centre up by up to 0.4 eV and the anion's p down by up to 0.6 in the five where those were compared, while another choice of orbitals often changes a share by 10 to 60% of itself."}, "notes": ["Our DFT code projects the states on free atoms' orbitals, made orthogonal by Löwdin's method, and our own script averages over energy, so counts and shares are approximate.", "A shell's centre is the mean energy of the middle 80% of its filled states, over all its element's atoms, and its marks are the means around their 10% and 90% points. Its count includes its share of the bonds, so a formally empty shell has one too.", "What a shell has below the lowest energy that is counted, as in the 2s bands of N, O and F, is left out, so its count can be short.", "Energies are from the valence-band top, and states are counted down to −12 eV, or −17 for In 5s and Ga 4s. A shell may have gaps between its marks, so its centre is a mean and needn't be a level. Weight in a distant band can pull a mark far out, and the centre too.", "The U lowers the filled states of the shell that it acts on and raises the empty ones, so these figures depend on its size.", "The shares of the highest filled and the lowest empty state are means over any states that are degenerate with them. Those within 0.3 eV can differ, since a flatter band nearby can outweigh that state.", "The rest of the states lies in shells that aren't named, such as most elements' outer s, or in no orbital, as between the atoms. Most metals' empty p shells aren't projected on, so their neighbours' counts and shares take in part of that weight.", "These states are calculated without spin–orbit coupling, which would split In 5p.", "The remaining notes are on the crystal's structure and ground state.", "The crystal's structure is within 0.1 Å of space group P312.", "In our tests on five chlorides and bromides, the gap in r²SCAN with a U was up to 1.5 eV too narrow. We have tested no fluoride, whose gap may be several eV too narrow.", "r²SCAN+U can choose the wrong magnetic order, or give one to a crystal that really has none.", "With a U, an order of the d orbitals can distort a crystal far more than it really does."], "caution": "The crystal's structure or ground state is in some doubt; see the notes after the results.", "values": {"filled_shells": {"Fe 3d": {"electrons_per_atom": 6.1, "centre_eV": -3.29, "lower_mark_eV": -6.5, "upper_mark_eV": -0.3}, "In 5s": {"electrons_per_atom": 1.9, "centre_eV": -1.61, "lower_mark_eV": -5.6, "upper_mark_eV": -0.9}, "In 5p": {"electrons_per_atom": 0.3, "centre_eV": -5.2, "lower_mark_eV": -6.7, "upper_mark_eV": -3.4}, "Ga 4s": {"electrons_per_atom": 0.4, "centre_eV": -8.28, "lower_mark_eV": -8.4, "upper_mark_eV": -7.2}, "Ga 4p": {"electrons_per_atom": 0.6, "centre_eV": -6.32, "lower_mark_eV": -6.9, "upper_mark_eV": -3.3}, "F 2p": {"electrons_per_atom": 5.6, "centre_eV": -5.14, "lower_mark_eV": -6.9, "upper_mark_eV": -3.9}}, "shares_within_0.3_eV_of_the_valence_band_top_percent": {"Fe 3d": 93, "F 2p": 5, "the rest": 1}, "shares_within_0.3_eV_of_the_conduction_band_bottom_percent": {"In 5p": 39, "Fe 3d": 22, "Ga 4s": 11, "F 2p": 6, "Ga 4p": 1, "the rest": 21}, "shares_of_the_highest_filled_state_percent": {"Fe 3d": 92, "F 2p": 6, "In 5s": 1, "the rest": 1}, "shares_of_the_lowest_empty_state_percent": {"In 5p": 48, "Ga 4s": 15, "F 2p": 6, "the rest": 32}, "other_spins_edge_below_the_valence_band_top_eV": 0.68, "other_spins_edge_above_the_conduction_band_bottom_eV": 0.12, "top_and_bottom_have_opposite_spins": true}, "structure": {"cell": {"a": 5.357, "b": 9.316, "c": 5.87, "beta": 90.08}, "sites": [["Fe", "2a", 0, 0, 0], ["In", "2b", 0, 0.6645, 0.5], ["Ga", "2a", 0, 0.3333, 0], ["F", "4c", 0.121, 0.1781, 0.8196], ["F", "4c", 0.1656, 0.47, 0.8154], ["F", "4c", 0.2027, 0.8473, 0.8228]], "relaxed_in": "r²SCAN+U (U = 2.5 eV on Fe)", "starting_structure": "a calculated one from the Alexandria database"}, "ground_state": {"method": "r²SCAN+U", "program": "our DFT code", "energy_above_hull_meV_per_atom": 37, "magnetic_order": "ferromagnetic", "kind_of_order_is_decided_in_this_method": false}, "notes_on_the_results": {"notes": ["The remaining notes are on the crystal's structure and ground state.", "The crystal's relaxation began in space group P312 with 9 atoms in the primitive cell, and didn't keep that symmetry.", "The magnetic order is undecided, since the lowest states are too close to rank with confidence.", "The gap depends on the order: in r²SCAN+U and on the same k-points, another state, with opposed spins and no net moment, has a gap that is 0.06 eV wider.", "The electrons with a U may settle in several states, and this is the lowest that a search found in this cell."]}, "run_times": {"this_property": ["Our DFT code, r²SCAN+U single point with density of states (9 atoms, 180 k-points, 1,440-point k-mesh for the density of states, spin-polarised): 62 s on 16 vCPUs (AMD EPYC)."]}}